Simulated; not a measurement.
{"series": "A free film of Hf0.5Zr0.5O2 with faces that come from the fluorite cube's {111}, 10 layers of cations thick, at its crystal's own lattice, bare", "what_changes": "the phase and its face", "about": "These values are gathered from the members' own records, and the series may have further members that aren't given here. A pair of members is compared in the methods that have both. The methods disagree on it if two put it in opposite orders, each by more than any stated margin, and it's otherwise too close to tell if one is within that margin. Signs are counted likewise. A percentage is null where the mean size is within the margin. Agreement between methods doesn't show that they're right.", "quantities": [{"quantity": "the mean surface energy of its two faces, in J/m²", "methods_and_checks": ["Single points, in VASP unless another code is named, on r²SCAN+rVV10 structures that the learned potential PET-MAD searched, at 0 K with static nuclei. One-shot HSE06 is HSE06's energy and levels on r²SCAN+rVV10's orbitals, without self-consistency. r²SCAN+rVV10's bare surface energies, as means over Wulff shapes, against 17 measured on oxides, nearly all by calorimetry on powders: 28% off on average (our mark is 25%), and 7 are too large in size; the changes between them are 79% off (mark 50%), and 37 of 49 go the right way. This missed our marks. The measurements disagree too: monoclinic ZrO2 has 3.45 J/m² by its heat of solution (Radha et al., 2009), and 1.93 by that of adsorbing water (Drazin and Castro, 2015). r²SCAN+rVV10's shifts of the outer atoms, against 18 from diffraction on TiO2, Al2O3, MgO and ZnO: 64% off on average (our mark is 40%), and 12 are too large in size; 16 of 18 have the right sign. This missed our marks. A search with twice the effort, from another seed, found a lower form, by over 0.02 J/m², in 0 of 40 bare films that keep their phase. The largest gain was 0.00 J/m², or 0% of their mean surface energy. The records give the forms so found, but a film with no such start may have missed as much."], "members": [{"member": "monoclinic (P2₁/c), (-111)", "r²SCAN+rVV10": 1.427, "r²SCAN": 1.193, "PBEsol": 1.124, "LDA": 1.339, "one-shot HSE06": 1.078}, {"member": "monoclinic (P2₁/c), (111)", "r²SCAN+rVV10": 1.644, "r²SCAN": 1.408, "PBEsol": 1.338, "LDA": 1.579, "one-shot HSE06": 1.293}, {"member": "polar orthorhombic (Pca2₁), (111)", "note": "Its faces have over 11 μC/cm² of uncancelled charge. A triplet of the film was tried, and didn't converge."}, {"member": "tetragonal (P4₂/nmc), (101)", "r²SCAN+rVV10": 1.508, "r²SCAN": 1.275, "PBEsol": 1.216, "LDA": 1.443, "one-shot HSE06": 1.173}], "agreement": {"margin": 0.02, "all methods": {"on_each_member's_sign": {"agree": 3, "disagree": 0}, "on_each_pair's_order": {"agree": 3, "disagree": 0}}, "r²SCAN against r²SCAN+rVV10": {"on_each_member's_sign": {"agree": 3, "disagree": 0}, "on_each_pair's_order": {"agree": 3, "disagree": 0}, "mean_difference": -0.234, "mean_absolute_difference_as_percent_of_the_mean_size": 15.4, "mean_absolute_difference_in_changes_between_members_as_percent_of_their_mean_size": 1.4}, "PBEsol against r²SCAN+rVV10": {"on_each_member's_sign": {"agree": 3, "disagree": 0}, "on_each_pair's_order": {"agree": 3, "disagree": 0}, "mean_difference": -0.3, "mean_absolute_difference_as_percent_of_the_mean_size": 19.7, "mean_absolute_difference_in_changes_between_members_as_percent_of_their_mean_size": 6.5}, "LDA against r²SCAN+rVV10": {"on_each_member's_sign": {"agree": 3, "disagree": 0}, "on_each_pair's_order": {"agree": 3, "disagree": 0}, "mean_difference": -0.0727, "mean_absolute_difference_as_percent_of_the_mean_size": 4.8, "mean_absolute_difference_in_changes_between_members_as_percent_of_their_mean_size": 10.6}, "one-shot HSE06 against r²SCAN+rVV10": {"on_each_member's_sign": {"agree": 3, "disagree": 0}, "on_each_pair's_order": {"agree": 3, "disagree": 0}, "mean_difference": -0.345, "mean_absolute_difference_as_percent_of_the_mean_size": 22.6, "mean_absolute_difference_in_changes_between_members_as_percent_of_their_mean_size": 7.4}}}, {"quantity": "the film's energy over the compound's usual crystal, in meV per cation", "methods_and_checks": ["Single points, in VASP unless another code is named, on r²SCAN+rVV10 structures that the learned potential PET-MAD searched, at 0 K with static nuclei. One-shot HSE06 is HSE06's energy and levels on r²SCAN+rVV10's orbitals, without self-consistency. r²SCAN+rVV10's bare surface energies, as means over Wulff shapes, against 17 measured on oxides, nearly all by calorimetry on powders: 28% off on average (our mark is 25%), and 7 are too large in size; the changes between them are 79% off (mark 50%), and 37 of 49 go the right way. This missed our marks. The measurements disagree too: monoclinic ZrO2 has 3.45 J/m² by its heat of solution (Radha et al., 2009), and 1.93 by that of adsorbing water (Drazin and Castro, 2015). r²SCAN+rVV10's shifts of the outer atoms, against 18 from diffraction on TiO2, Al2O3, MgO and ZnO: 64% off on average (our mark is 40%), and 12 are too large in size; 16 of 18 have the right sign. This missed our marks. A search with twice the effort, from another seed, found a lower form, by over 0.02 J/m², in 0 of 40 bare films that keep their phase. The largest gain was 0.00 J/m², or 0% of their mean surface energy. The records give the forms so found, but a film with no such start may have missed as much."], "members": [{"member": "monoclinic (P2₁/c), (-111)", "r²SCAN+rVV10": 195.8, "r²SCAN": 163.7, "PBEsol": 154.2, "LDA": 183.7, "one-shot HSE06": 148.0}, {"member": "monoclinic (P2₁/c), (111)", "r²SCAN+rVV10": 251.3, "r²SCAN": 215.3, "PBEsol": 204.6, "LDA": 241.4, "one-shot HSE06": 197.6}, {"member": "polar orthorhombic (Pca2₁), (111)", "note": "Its faces have over 11 μC/cm² of uncancelled charge. A triplet of the film was tried, and didn't converge.", "r²SCAN+rVV10": 296.2, "r²SCAN": 275.2, "PBEsol": 267.4, "LDA": 290.4, "one-shot HSE06": 268.3}, {"member": "tetragonal (P4₂/nmc), (101)", "r²SCAN+rVV10": 307.1, "r²SCAN": 293.6, "PBEsol": 277.8, "LDA": 287.6, "one-shot HSE06": 291.0}], "agreement": {"margin": 3.0, "all methods": {"on_each_member's_sign": {"agree": 4, "disagree": 0}, "on_each_pair's_order": {"agree": 5, "disagree": 0, "too_close_to_tell": 1}}, "r²SCAN against r²SCAN+rVV10": {"on_each_member's_sign": {"agree": 4, "disagree": 0}, "on_each_pair's_order": {"agree": 6, "disagree": 0}, "mean_difference": -25.7, "mean_absolute_difference_as_percent_of_the_mean_size": 9.8, "mean_absolute_difference_in_changes_between_members_as_percent_of_their_mean_size": 20.7}, "PBEsol against r²SCAN+rVV10": {"on_each_member's_sign": {"agree": 4, "disagree": 0}, "on_each_pair's_order": {"agree": 6, "disagree": 0}, "mean_difference": -36.6, "mean_absolute_difference_as_percent_of_the_mean_size": 13.9, "mean_absolute_difference_in_changes_between_members_as_percent_of_their_mean_size": 17.4}, "LDA against r²SCAN+rVV10": {"on_each_member's_sign": {"agree": 4, "disagree": 0}, "on_each_pair's_order": {"agree": 5, "disagree": 0, "too_close_to_tell": 1}, "mean_difference": -11.8, "mean_absolute_difference_as_percent_of_the_mean_size": 4.5, "mean_absolute_difference_in_changes_between_members_as_percent_of_their_mean_size": 11.4}, "one-shot HSE06 against r²SCAN+rVV10": {"on_each_member's_sign": {"agree": 4, "disagree": 0}, "on_each_pair's_order": {"agree": 6, "disagree": 0}, "mean_difference": -36.4, "mean_absolute_difference_as_percent_of_the_mean_size": 13.9, "mean_absolute_difference_in_changes_between_members_as_percent_of_their_mean_size": 35.0}}}, {"quantity": "the film's gap, in eV", "methods_and_checks": ["Single points, in VASP unless another code is named, on r²SCAN+rVV10 structures that the learned potential PET-MAD searched, at 0 K with static nuclei. One-shot HSE06 is HSE06's energy and levels on r²SCAN+rVV10's orbitals, without self-consistency. The crystals' ionisation energies in HSE06, one-shot or self-consistent, against 9 from photoemission on oxides and GaN: 7% off on average (our mark is 10%), and 3 are too large in size; the changes between them are 71% off (mark 50%), and 24 of 27 go the right way. This missed our marks. A search with twice the effort, from another seed, found a lower form, by over 0.02 J/m², in 0 of 40 bare films that keep their phase. The largest gain was 0.00 J/m², or 0% of their mean surface energy. The records give the forms so found, but a film with no such start may have missed as much. One-shot gaps are wider than self-consistent ones by 10% in TiO2, 32% in CeO2, and within 5% of them in our other compounds that had both."], "members": [{"member": "monoclinic (P2₁/c), (-111)", "r²SCAN+rVV10": 3.88, "one-shot HSE06": 5.08}, {"member": "monoclinic (P2₁/c), (111)", "r²SCAN+rVV10": 4.15, "one-shot HSE06": 5.34}, {"member": "polar orthorhombic (Pca2₁), (111)", "note": "Its faces have over 11 μC/cm² of uncancelled charge. A triplet of the film was tried, and didn't converge.", "r²SCAN+rVV10": 0.77, "one-shot HSE06": 1.97}, {"member": "tetragonal (P4₂/nmc), (101)", "r²SCAN+rVV10": 4.36, "one-shot HSE06": 5.62}], "agreement": {"margin": 0.05, "one-shot HSE06 against r²SCAN+rVV10": {"on_each_member's_sign": {"agree": 4, "disagree": 0}, "on_each_pair's_order": {"agree": 6, "disagree": 0}, "mean_difference": 1.21, "mean_absolute_difference_as_percent_of_the_mean_size": 36.9, "mean_absolute_difference_in_changes_between_members_as_percent_of_their_mean_size": 1.9}}}, {"quantity": "the crystal's ionisation energy through the film's faces, as their mean, in eV", "methods_and_checks": ["Single points, in VASP unless another code is named, on r²SCAN+rVV10 structures that the learned potential PET-MAD searched, at 0 K with static nuclei. One-shot HSE06 is HSE06's energy and levels on r²SCAN+rVV10's orbitals, without self-consistency. The crystals' ionisation energies in HSE06, one-shot or self-consistent, against 9 from photoemission on oxides and GaN: 7% off on average (our mark is 10%), and 3 are too large in size; the changes between them are 71% off (mark 50%), and 24 of 27 go the right way. This missed our marks. A search with twice the effort, from another seed, found a lower form, by over 0.02 J/m², in 0 of 40 bare films that keep their phase. The largest gain was 0.00 J/m², or 0% of their mean surface energy. The records give the forms so found, but a film with no such start may have missed as much. One-shot gaps are wider than self-consistent ones by 10% in TiO2, 32% in CeO2, and within 5% of them in our other compounds that had both."], "members": [{"member": "monoclinic (P2₁/c), (-111)", "r²SCAN+rVV10": 7.23, "one-shot HSE06": 7.95}, {"member": "monoclinic (P2₁/c), (111)", "r²SCAN+rVV10": 7.31, "one-shot HSE06": 8.04}, {"member": "polar orthorhombic (Pca2₁), (111)", "note": "Its faces have over 11 μC/cm² of uncancelled charge. A triplet of the film was tried, and didn't converge."}, {"member": "tetragonal (P4₂/nmc), (101)", "r²SCAN+rVV10": 7.6, "one-shot HSE06": 8.3}], "agreement": {"margin": 0.05, "one-shot HSE06 against r²SCAN+rVV10": {"on_each_member's_sign": {"agree": 3, "disagree": 0}, "on_each_pair's_order": {"agree": 3, "disagree": 0}, "mean_difference": 0.717, "mean_absolute_difference_as_percent_of_the_mean_size": 9.7, "mean_absolute_difference_in_changes_between_members_as_percent_of_their_mean_size": 8.1}}}, {"quantity": "the mean surface stress, in N/m", "methods_and_checks": ["Single points, in VASP unless another code is named, on r²SCAN+rVV10 structures that the learned potential PET-MAD searched, at 0 K with static nuclei. One-shot HSE06 is HSE06's energy and levels on r²SCAN+rVV10's orbitals, without self-consistency. It hasn't been checked against measurements. A search with twice the effort, from another seed, found a lower form, by over 0.02 J/m², in 0 of 40 bare films that keep their phase. The largest gain was 0.00 J/m², or 0% of their mean surface energy. The records give the forms so found, but a film with no such start may have missed as much."], "members": [{"member": "monoclinic (P2₁/c), (-111)", "r²SCAN+rVV10": 3.01}, {"member": "monoclinic (P2₁/c), (111)", "r²SCAN+rVV10": 3.28}, {"member": "polar orthorhombic (Pca2₁), (111)", "note": "Its faces have over 11 μC/cm² of uncancelled charge. A triplet of the film was tried, and didn't converge."}, {"member": "tetragonal (P4₂/nmc), (101)", "r²SCAN+rVV10": 5.34}]}]}